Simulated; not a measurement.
{"formula": "KMnCl2F", "space_group": "P4/mmm", "property": "band gap", "method": {"name": "HSE06, without phonons or spin–orbit coupling", "program": "dft"}, "notes": ["Whether the gap is direct is judged in the zone of the magnetic cell, which is twice as large as the crystal's primitive cell and folds its bands.", "Excitations within a partly filled d shell can absorb light far below this gap.", "The remaining notes are on the crystal's structure and ground state.", "r²SCAN+U can choose the wrong magnetic order, or give one to a crystal that really has none."], "structure": {"cell": {"a": 5.158, "c": 4.075}, "sites": [["K", "1a", 0, 0, 0], ["Mn", "1d", 0.5, 0.5, 0.5], ["Cl", "2e", 0, 0.5, 0.5], ["F", "1c", 0.5, 0.5, 0]], "relaxed_in": "r²SCAN+U (U = 1.7 eV on Mn)", "starting_structure": "a calculated one, made by putting other elements into a structure from the Materials Project or the Crystallography Open Database and relaxing it with the learned potential PET-OMat"}, "values": {"band_gap_eV": 5.47, "gap_type": "indirect", "least_direct_gap_eV": 5.64, "sizes_of_the_largest_moments_within_atomic_spheres_μB": {"Mn": 4.13}}, "ground_state": {"method": "r²SCAN+U", "program": "dft", "energy_above_hull_meV_per_atom": 11, "band_gap_eV": 4.65, "magnetic_order": "antiferromagnetic"}, "notes_on_the_results": {"on_the_method": {"known_error": "We have no test on such salts of divalent manganese, and in our tests on ten ionic halides without moments, to which it gave 4 to 6 eV, HSE06 was 1.1 to 2.6 eV narrower than the measured band gap."}}, "run_times": {"this_property": ["HSE06 single point with band energies (10 atoms, 3×3×3 k-mesh, bands at 5 k-points, spin-polarised): 13 s on 16 vCPUs (Intel Xeon)."]}}